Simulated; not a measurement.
{"material": "amorphous SiO₂/largely crystalline HfO₂ with an oxide layer of 75% Ti and 25% Mg", "family": "dipole layers between amorphous silica and largely crystalline hafnia", "design": {"dopant": "Mg", "codopant": "Ti", "share": 75}, "added_cations_1e14_per_cm2": {"Mg": 1.81, "Ti": 5.44}, "method": "Learned potentials made this structure. NEP89 quenched the two films, and PET-MAD relaxed them, and then, with every mass set to 25 u, melted the middle of the stack at 5000 K, held it at 3200 K for 4.5 ps, cooled it to 1400 K in 9 ps and then to 100 K, and relaxed it. r²SCAN at 500 eV (PAW, Γ point, dipole correction) then relaxed it for up to 12 steps, towards 0.12 eV/Å. Atoms tagged 0 stayed where the potentials put them, and those tagged 2 moved as one body. The undoped stacks' and crystalline oxides' values were calculated beforehand in the DFT code, with the same PAW files. A threshold shift is the vacuum step of a blank, which is the same stack with a layer of HfO₂, less this stack's.", "check_against_measurements": "This method missed its check: for six elements, differences between mean shifts were 0.32 V off, where 0.25 was allowed and predicting no change gives 0.44. That supports a large change's direction, and not its size. The other quantities are unchecked. Measured with Ti alone, in other stacks: about +0.25 V for 1 nm of its oxide (Maeng et al., Applied Physics Letters 96, 082905, 2010).", "limits": "There is no silicon channel, gate metal or fixed charge, and the layer was put at the interface by hand. The potentials have no explicit long-range electrostatics. PET-MAD's energies favour large dipoles more than r²SCAN's do, so it probably exaggerates differences between layers. The slab's free faces can set its gap. The melt's height is fixed by an assumed volume for each oxide, which the added thickness mostly repeats.", "note": "This is one small glass. Its step scatters from glass to glass by 0.6 to 1.2 V, depending on the layer, so only the mean of many is a prediction. A state's shares are as the DFT code divides it among the atoms, and another division would give other shares.", "zero_of_the_shifts": "The blank only adds HfO₂ to HfO₂, which should shift nothing, yet its vacuum step lies 0.26 ± 0.05 V from that of the stack with no layer, for an unknown cause. So the zero of these shifts is unsure by about that much, and those from the blank were mostly more negative than the measured ones. This layer's mean shift is negative from the blank and positive from the stack with no layer, so the calculation doesn't show which way it moves a threshold.", "threshold_shift_of_all_cells_V": {"mean": -0.209, "standard_error": 0.064, "cells": 125, "mean_from_the_stack_with_no_layer": 0.057}, "r2SCAN": {"vacuum_step_hafnia_less_silica_eV": -0.37, "slab_gap_eV": 2.538, "highest_filled_state_shares": {"Si": 0.0, "O": 0.94, "Hf": 0.06, "Ti": 0.0, "Mg": 0.0}, "lowest_empty_state_shares": {"Si": 0.02, "O": 0.2, "Hf": 0.0, "Ti": 0.77, "Mg": 0.0}, "threshold_shift_V": -1.483, "largest_force_left_eV_per_angstrom": 0.064, "dopants": {"Mg": {"effective_coordination_number": 4.59, "oxygen_bond_angstrom": 2.016, "share_of_its_oxygens_on_Si": 0.62, "share_of_its_oxygens_on_Hf": 0.25}, "Ti": {"effective_coordination_number": 4.04, "oxygen_bond_angstrom": 1.845, "share_of_its_oxygens_on_Si": 0.27, "share_of_its_oxygens_on_Hf": 0.55}}, "Si_O_Si_bridges": 44, "oxygens_on_one_Si": 8, "O_O_bonds": 0}, "structure_from_the_learned_potentials": {"cell_angstrom": [10.5, 10.5, 29.0], "elements": "Si Si Si O O O O O Si O O O O O O O O O Si O Si O O O Si O O O O O Si O Si O O Si Si O Si Si Si O O O Si O O O Si O O Si O Si Si O O O O O O O O Si O O O Si Si O Si Si Hf O O Hf Hf O Hf O O O O O O Hf O Hf O Hf Hf O O Hf Hf O O O O Hf O O Hf O O O O Hf Hf Hf O Hf O O O O O Hf O O O O O Hf O Hf Hf O Hf O O O Hf O Hf O O O O O Hf O O O Ti Mg Ti O O Mg O Ti Ti O Ti O O O O O O O O Ti O O", "tags": "1010001100100101101101001010101101011000111101100110110100011001010110001221222122211212222212121222111211211122111121211121212211112222212111211111111111111111111111", "positions_angstrom": [[5.072, 9.432, 10.793], [5.356, 6.507, 6.09], [5.555, 1.514, 9.369], [4.18, 5.397, 5.929], [1.628, 4.806, 5.858], [1.114, 8.47, 8.024], [4.889, 2.295, 10.61], [7.1, 1.573, 12.015], [8.049, 5.33, 6.302], [6.78, 2.412, 8.755], [2.045, 10.364, 12.603], [6.089, 2.103, 6.238], [2.906, 4.525, 8.153], [4.647, 1.49, 13.197], [0.042, 10.028, 6.226], [8.799, 3.446, 12.025], [4.907, 6.212, 13.071], [6.75, 5.894, 5.497], [3.135, 5.564, 9.407], [5.221, 9.297, 12.359], [1.043, 8.726, 6.432], [5.441, 8.042, 10.025], [2.514, 9.02, 5.873], [9.442, 9.755, 8.558], [0.286, 1.751, 9.748], [4.476, 9.098, 7.776], [3.054, 4.66, 12.583], [7.927, 3.803, 6.81], [3.485, 9.77, 10.488], [8.487, 1.21, 7.007], [9.816, 4.203, 11.034], [1.644, 1.184, 10.396], [0.017, 8.71, 9.182], [0.277, 3.317, 10.078], [3.513, 2.834, 6.216], [2.026, 10.228, 10.976], [8.426, 0.64, 11.648], [0.571, 7.324, 5.772], [4.574, 1.642, 6.59], [4.758, 7.742, 8.61], [5.514, 2.116, 12.089], [9.417, 1.219, 10.508], [5.942, 0.075, 9.992], [7.592, 2.624, 14.712], [0.358, 5.767, 6.211], [8.968, 5.061, 9.952], [0.844, 9.243, 10.465], [5.62, 6.753, 7.673], [9.351, 6.058, 8.736], [1.948, 5.778, 10.499], [0.261, 4.923, 12.142], [4.083, 9.208, 6.196], [4.433, 5.191, 10.396], [1.727, 5.562, 12.095], [9.804, 0.37, 7.43], [9.693, 7.4, 9.554], [4.896, 7.964, 5.471], [0.142, 5.61, 7.831], [4.504, 1.344, 8.194], [8.034, 9.573, 11.296], [5.705, 3.809, 12.41], [0.369, 1.413, 8.134], [4.37, 0.25, 5.772], [4.597, 5.063, 12.008], [9.456, 5.36, 5.475], [1.679, 6.776, 13.182], [3.315, 7.041, 8.777], [0.408, 7.587, 13.855], [8.72, 8.96, 12.662], [8.207, 6.273, 7.622], [3.06, 4.377, 6.53], [7.349, 2.369, 7.219], [2.159, 2.114, 16.247], [9.937, 5.131, 23.473], [6.441, 7.938, 23.528], [8.332, 8.431, 19.738], [1.191, 9.089, 23.097], [9.939, 10.381, 23.474], [8.188, 3.839, 23.102], [4.402, 4.147, 18.461], [1.189, 7.619, 21.707], [1.188, 5.095, 21.515], [2.938, 5.132, 23.468], [10.056, 8.062, 12.546], [2.636, 0.345, 15.169], [2.939, 1.256, 21.998], [8.348, 7.627, 17.912], [8.191, 9.088, 23.101], [6.436, 2.689, 23.529], [6.438, 1.252, 22.004], [1.188, 3.839, 23.096], [8.187, 2.368, 21.715], [6.507, 7.504, 19.994], [2.94, 6.505, 21.998], [6.075, 4.996, 17.4], [4.697, 10.345, 21.516], [1.93, 3.669, 17.754], [2.94, 7.942, 23.524], [4.694, 5.096, 21.517], [4.689, 3.839, 23.099], [2.913, 1.959, 19.87], [2.91, 6.534, 19.707], [1.491, 8.152, 19.216], [8.19, 7.618, 21.712], [4.79, 6.479, 17.892], [2.915, 5.994, 15.906], [8.188, 5.092, 21.518], [9.437, 5.82, 18.219], [8.19, 2.988, 19.531], [9.605, 0.334, 18.011], [4.692, 7.62, 21.71], [9.937, 1.253, 22.001], [0.761, 8.935, 14.686], [6.225, 0.225, 16.194], [2.556, 8.537, 17.522], [9.758, 6.866, 19.933], [8.188, 10.343, 21.519], [3.908, 9.687, 16.622], [6.438, 5.129, 23.476], [9.823, 1.566, 19.873], [5.361, 9.124, 17.932], [3.05, 9.029, 19.972], [1.187, 10.344, 21.514], [1.067, 2.651, 19.336], [9.942, 7.941, 23.524], [2.819, 5.541, 17.862], [4.693, 9.089, 23.099], [1.187, 2.368, 21.707], [4.641, 2.247, 18.847], [0.895, 1.325, 17.81], [3.742, 1.209, 17.329], [10.304, 9.31, 19.127], [6.44, 6.503, 22.002], [4.69, 2.37, 21.709], [9.938, 6.504, 22.0], [6.44, 10.379, 23.477], [2.94, 10.382, 23.467], [8.465, 2.067, 17.701], [2.937, 2.691, 23.522], [6.858, 7.752, 15.811], [4.619, 7.908, 19.379], [0.889, 6.358, 17.954], [9.939, 2.691, 23.526], [6.424, 1.956, 19.82], [3.82, 5.05, 14.744], [5.717, 7.989, 13.796], [7.21, 9.201, 16.958], [0.524, 1.644, 15.049], [4.396, 8.908, 14.922], [3.942, 10.268, 13.568], [6.064, 2.841, 17.163], [1.032, 0.16, 14.204], [8.155, 6.597, 15.091], [7.726, 5.395, 13.753], [7.545, 3.726, 13.309], [8.147, 5.422, 16.508], [10.018, 4.048, 19.149], [9.968, 6.747, 14.866], [3.097, 3.438, 15.136], [9.274, 0.079, 13.015], [7.71, 8.149, 13.572], [7.52, 4.737, 18.852], [8.724, 10.148, 16.348], [7.2, 1.747, 16.298], [7.763, 10.038, 18.692], [5.432, 4.956, 15.496]]}, "structure_after_r2SCAN": {"cell_angstrom": [10.5, 10.5, 29.0], "elements": "Si Si Si O O O O O Si O O O O O O O O O Si O Si O O O Si O O O O O Si O Si O O Si Si O Si Si Si O O O Si O O O Si O O Si O Si Si O O O O O O O O Si O O O Si Si O Si Si Hf O O Hf Hf O Hf O O O O O O Hf O Hf O Hf Hf O O Hf Hf O O O O Hf O O Hf O O O O Hf Hf Hf O Hf O O O O O Hf O O O O O Hf O Hf Hf O Hf O O O Hf O Hf O O O O O Hf O O O Ti Mg Ti O O Mg O Ti Ti O Ti O O O O O O O O Ti O O", "tags": "1010001100100101101101001010101101011000111101100110110100011001010110001221222122211212222212121222111211211122111121211121212211112222212111211111111111111111111111", "positions_angstrom": [[5.091, 9.432, 10.767], [5.356, 6.507, 6.09], [5.561, 1.505, 9.366], [4.18, 5.397, 5.929], [1.628, 4.806, 5.858], [1.114, 8.47, 8.024], [4.879, 2.26, 10.611], [7.106, 1.571, 11.964], [8.049, 5.33, 6.302], [6.78, 2.412, 8.755], [2.099, 10.36, 12.567], [6.089, 2.103, 6.238], [2.906, 4.525, 8.153], [4.684, 1.505, 13.213], [0.042, 10.028, 6.226], [8.814, 3.433, 12.0], [4.938, 6.225, 13.004], [6.75, 5.894, 5.497], [3.14, 5.562, 9.4], [5.25, 9.314, 12.331], [1.043, 8.726, 6.432], [5.455, 8.033, 10.015], [2.514, 9.02, 5.873], [9.442, 9.755, 8.558], [0.307, 1.762, 9.743], [4.476, 9.098, 7.776], [3.074, 4.662, 12.546], [7.927, 3.803, 6.81], [3.506, 9.764, 10.442], [8.487, 1.21, 7.007], [9.836, 4.205, 11.031], [1.67, 1.192, 10.376], [0.017, 8.71, 9.182], [0.305, 3.33, 10.071], [3.513, 2.834, 6.216], [2.055, 10.231, 10.946], [8.436, 0.645, 11.617], [0.571, 7.324, 5.772], [4.574, 1.642, 6.59], [4.758, 7.742, 8.61], [5.532, 2.114, 12.083], [9.439, 1.228, 10.489], [5.965, 0.058, 9.949], [7.635, 2.642, 14.668], [0.358, 5.767, 6.211], [8.978, 5.058, 9.95], [0.862, 9.253, 10.447], [5.62, 6.753, 7.673], [9.351, 6.058, 8.736], [1.953, 5.783, 10.486], [0.285, 4.918, 12.141], [4.083, 9.208, 6.196], [4.448, 5.178, 10.36], [1.746, 5.569, 12.082], [9.804, 0.37, 7.43], [9.697, 7.399, 9.552], [4.896, 7.964, 5.471], [0.142, 5.61, 7.831], [4.504, 1.344, 8.194], [8.07, 9.577, 11.239], [5.721, 3.809, 12.379], [0.369, 1.413, 8.134], [4.37, 0.25, 5.772], [4.619, 5.059, 11.972], [9.456, 5.36, 5.475], [1.706, 6.803, 13.14], [3.315, 7.041, 8.777], [0.436, 7.614, 13.822], [8.74, 8.977, 12.62], [8.207, 6.273, 7.622], [3.06, 4.377, 6.53], [7.349, 2.369, 7.219], [2.205, 2.128, 16.203], [9.982, 5.1, 23.386], [6.485, 7.907, 23.441], [8.373, 8.416, 19.66], [1.235, 9.058, 23.01], [9.984, 10.35, 23.387], [8.232, 3.808, 23.015], [4.428, 4.131, 18.381], [1.234, 7.588, 21.62], [1.232, 5.064, 21.428], [2.982, 5.1, 23.382], [10.088, 8.094, 12.511], [2.674, 0.344, 15.128], [2.984, 1.224, 21.912], [8.384, 7.62, 17.831], [8.236, 9.057, 23.015], [6.48, 2.658, 23.442], [6.483, 1.221, 21.917], [1.233, 3.808, 23.01], [8.231, 2.337, 21.628], [6.551, 7.485, 19.911], [2.984, 6.474, 21.912], [6.112, 4.98, 17.338], [4.742, 10.314, 21.429], [1.964, 3.666, 17.693], [2.984, 7.91, 23.437], [4.739, 5.064, 21.43], [4.734, 3.808, 23.012], [2.949, 1.948, 19.79], [2.946, 6.524, 19.635], [1.52, 8.139, 19.16], [8.234, 7.587, 21.626], [4.83, 6.464, 17.825], [2.964, 6.0, 15.836], [8.233, 5.061, 21.432], [9.489, 5.81, 18.141], [8.234, 2.999, 19.48], [9.639, 0.337, 17.942], [4.736, 7.588, 21.624], [9.981, 1.222, 21.914], [0.789, 8.955, 14.657], [6.254, 0.224, 16.13], [2.588, 8.518, 17.452], [9.804, 6.852, 19.847], [8.233, 10.312, 21.432], [3.931, 9.678, 16.576], [6.483, 5.098, 23.389], [9.86, 1.556, 19.792], [5.393, 9.112, 17.865], [3.09, 9.018, 19.888], [1.232, 10.313, 21.428], [1.102, 2.638, 19.268], [9.987, 7.91, 23.438], [2.86, 5.54, 17.795], [4.737, 9.058, 23.012], [1.231, 2.337, 21.621], [4.679, 2.242, 18.789], [0.925, 1.326, 17.728], [3.779, 1.204, 17.272], [10.332, 9.3, 19.039], [6.485, 6.472, 21.916], [4.734, 2.339, 21.622], [9.983, 6.473, 21.914], [6.484, 10.348, 23.391], [2.985, 10.351, 23.38], [8.488, 2.063, 17.643], [2.982, 2.66, 23.436], [6.885, 7.746, 15.751], [4.66, 7.889, 19.315], [0.93, 6.347, 17.881], [9.984, 2.66, 23.439], [6.472, 1.952, 19.735], [3.869, 5.049, 14.693], [5.751, 7.984, 13.77], [7.234, 9.209, 16.903], [0.595, 1.689, 14.965], [4.421, 8.894, 14.881], [3.986, 10.27, 13.549], [6.092, 2.843, 17.094], [1.093, 0.182, 14.168], [8.187, 6.607, 15.053], [7.743, 5.431, 13.682], [7.567, 3.757, 13.288], [8.197, 5.403, 16.427], [10.055, 4.036, 19.065], [10.01, 6.741, 14.812], [3.162, 3.439, 15.093], [9.257, 0.096, 12.99], [7.733, 8.157, 13.515], [7.557, 4.734, 18.771], [8.752, 10.16, 16.281], [7.229, 1.744, 16.247], [7.793, 10.028, 18.617], [5.493, 4.967, 15.422]]}, "run_times": ["melt and quench of 2 cells with the learned potential PET-MAD, 64 runs (166 atoms): 2,293 to 5,733 s each on 4 vCPUs (AMD EPYC, Intel Xeon).", "r²SCAN relaxation, 127 runs (166 atoms): 90 to 1,188 s each on 16 vCPUs (AMD EPYC, Intel Xeon).", "HSE06 single point, 4 runs (166 atoms): 429 to 590 s each on 16 vCPUs (AMD EPYC)."]}